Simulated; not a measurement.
{"formula": "Zr5Nb", "space_group": "Cmmm", "property": "orbital make-up of the electronic states", "method": {"name": "r²SCAN, with Löwdin's projections of the states", "program": "our DFT code", "known_error": "In our tests on 61 crystals, our DFT code and VASP agreed within 0.05 eV on a centre and 1 point on a share nine times in ten, but another choice of orbitals often changes a share by 10 to 60% of itself, and typically moves a centre by 0.1 eV, or by 0.3 for an early metal's d and 0.7 for a metal's p."}, "notes": ["Our DFT code projects the states on free atoms' orbitals, made orthogonal by Löwdin's method, and our own script averages over energy, so counts and shares are approximate.", "A shell's centre is the mean energy of the middle 80% of its filled states, over all its element's atoms, and its marks are the means around their 10% and 90% points. Its count includes its share of the bonds, so a formally empty shell has one too.", "Energies are from the Fermi level, and states are counted down to −17 eV. A shell may have gaps between its marks, so its centre is a mean and needn't be a level. Weight in a distant band can pull a mark far out, and the centre too.", "Densities of states are of both spins, and are converged to about 5%, except beside narrow peaks and in dips. Those at the Fermi level are averaged over about 0.1 eV, so beside a steep edge they take in its tail.", "The rest of the states lies in shells that aren't named, such as most elements' outer s, or in no orbital, as between the atoms. Most metals' empty p shells aren't projected on, so their neighbours' counts and shares take in part of that weight."], "structure": {"cell": {"a": 5.033, "b": 15.35, "c": 3.469}, "sites": [["Zr", "2a", 0, 0, 0], ["Zr", "4i", 0, 0.3545, 0], ["Zr", "4j", 0, 0.1776, 0.5], ["Nb", "2c", 0.5, 0, 0.5]], "relaxed_in": "r²SCAN", "starting_structure": "a calculated one from the Alexandria database"}, "values": {"filled_shells": {"Zr 4d": {"electrons_per_atom": 3.1, "centre_eV": -1.3, "lower_mark_eV": -2.6, "upper_mark_eV": -0.2}, "Nb 4d": {"electrons_per_atom": 4.5, "centre_eV": -1.19, "lower_mark_eV": -2.6, "upper_mark_eV": -0.2}}, "states_at_the_fermi_level_per_eV_per_atom": 1.53, "mean_states_per_eV_per_atom_in_ranges_from_the_fermi_level": {"−1.5 to 0 eV": 1.38, "−0.3 to 0 eV": 1.54, "0 to 0.3 eV": 1.44, "0 to 1.5 eV": 1.09}, "shares_at_the_fermi_level_percent": {"Zr 4d": 68, "Nb 4d": 19, "the rest": 13}, "states_at_the_fermi_level_per_eV_per_atom_of_its_element": {"Zr 4d": 1.26, "Nb 4d": 1.72}}, "ground_state": {"method": "r²SCAN", "program": "our DFT code", "energy_above_hull_meV_per_atom": 103, "magnetic_order": "none"}, "notes_on_the_results": {"notes": ["Within 1.5 eV of the Fermi level the density of states, per eV and atom and averaged over about 0.1 eV, is highest (1.79) at −0.65 eV. It stays above half of that from −1.18 to +1.23 eV. Within 1.5 eV of the Fermi level it is lowest (0.59) at the upper end of that range."]}, "run_times": {"this_property": ["Our DFT code, r²SCAN single point with density of states (6 atoms, 640 k-points, 3,724-point k-mesh for the density of states): 26 s on 16 vCPUs (AMD EPYC)."]}}